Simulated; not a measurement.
{"formula": "Rb3VO(CO3)(O2)2", "space_group": "Cm", "property": "Pockels effect", "method": {"name": "r²SCAN perturbation theory for χ⁽²⁾, the Raman tensors, the Born charges and the vibrations at Γ, in a clamped cell at 0 K and at low optical frequency", "program": "The DFT code, with our own scripts for combining those by Veithen, Gonze and Ghosez's formula", "known_error": "In our tests on ten bulk crystals with gaps over 1.5 eV in r²SCAN, a main entry was typically 16% from the measured one and 0.6 to 1.3 times it, but three or four times off against films of AlN and GaN, and other entries were rougher."}, "notes": ["r is in Voigt's notation, with x along a, y along b and z normal to both. Symmetry gives the entries that aren't listed, and all change sign in the inverted crystal.", "Each largest value is over all polarisations of the light and directions of the field. The field's sense, which isn't given, is the one that makes r positive, and its parts' signs follow that.", "A field E changes the refractive index n by −n³rE/2.", "The electrons' and the ions' parts are given for the six largest entries only.", "The remaining notes are on the crystal's structure and ground state.", "In a chromate or an alkali metal's vanadate, the gap in r²SCAN can be too wide, as four were by 15 to 23% in our tests."], "structure": {"cell": {"a": 9.122, "b": 9.632, "c": 5.845, "beta": 122.93}, "sites": [["Rb", "2a", 0, 0, 0], ["Rb", "4b", 0.0328, 0.282, 0.5473], ["V", "2a", 0.4025, 0, 0.9114], ["C", "2a", 0.7346, 0, 0.252], ["O", "2a", 0.2982, 0, 0.581], ["O", "2a", 0.6387, 0, 0.3513], ["O", "2a", 0.6465, 0, 0.9827], ["O", "2a", 0.8986, 0, 0.3937], ["O", "4b", 0.2925, 0.1334, -0.0013], ["O", "4b", 0.4251, 0.199, 0.9722]], "relaxed_in": "r²SCAN", "starting_structure": "a calculated one from the Open Quantum Materials Database"}, "values": {"largest_r_pm_per_V": 5.77, "largest_n3r_pm_per_V": 24.0, "largest_n3r_over_the_permittivity_along_the_field_pm_per_V": 3.19, "of_the_largest_r": {"light_polarised": "at θ = 46° from z and φ = 0° from x", "field": "at θ = 58° from z and φ = 0° from x", "electrons_part_pm_per_V": 2.76, "ions_part_pm_per_V": 3.01, "clamped_permittivity_along_the_field": 7.55, "vibrations_that_give_most": [{"frequency_cm-1": 80, "part_pm_per_V": 1.83, "kinetic_energy": "56% on Rb and 32% on O"}, {"frequency_cm-1": 74, "part_pm_per_V": 1.37, "kinetic_energy": "79% on Rb and 15% on O"}]}, "r_pm_per_V": {"r51": -3.05, "r13": -2.14, "r11": -1.89, "r33": -1.88, "r31": -1.83, "r42": -1.56, "r23": -1.47, "r62": 1.11, "r53": -1.03, "r21": 0.74}, "electrons_parts_pm_per_V": {"r51": -1.15, "r13": -1.16, "r11": -1.14, "r33": -0.18, "r31": -0.97, "r42": -0.51}, "ions_parts_pm_per_V": {"r51": -1.89, "r13": -0.98, "r11": -0.74, "r33": -1.7, "r31": -0.86, "r42": -1.05}, "refractive_indices_for_light_polarised": {"at θ = 49° from z and φ = 180° from x": 1.585, "along b": 1.595, "at θ = 41° from z and φ = 0° from x": 1.608}}, "ground_state": {"method": "r²SCAN", "program": "dft", "energy_above_hull_meV_per_atom": 51, "magnetic_order": "none"}, "notes_on_the_results": {"notes": ["The electrons' response keeps r²SCAN's own gap, which is about 2.7 eV on its k-mesh, though a mesh can miss the band edges. The cell is clamped, as above its acoustic resonances, so the part that a piezoelectric strain adds is left out.", "The product n³r is largest for about the same light and field as r.", "The ratio of n³r to the clamped permittivity along the field is largest for about the same light and field as r."]}, "run_times": {"this_property": ["r²SCAN DFPT Raman tensors and χ⁽²⁾ with their ground state (13 atoms, 4×4×4 k-mesh, further k-points of its own for the field's response): 32 s on 16 vCPUs (AMD EPYC).", "r²SCAN DFPT Γ-point phonons, permittivity and Born charges with their ground state (13 atoms, 75 k-points, further k-points of its own for the field's response): 34 s on 16 vCPUs (AMD EPYC).", "Together these used 18 vCPU-minutes."]}}